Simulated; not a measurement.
{"formula": "BiRuO4", "space_group": "Cmcm", "property": "infrared spectrum", "method": {"name": "r²SCAN, from the harmonic vibrations at Γ and the Born charges, with those charges from Berry phases, and with the electronic permittivity in PBEsol+U (U = 3.5 eV on Ru)", "program": "dft", "known_error": "In our tests of r²SCAN on 200 measured infrared and Raman lines of 41 crystals, half of the frequencies were within 1.6% and nine in ten within 7%, soft ones worst, but no intensity was compared with a measurement; none of those tests was on a magnet."}, "notes": ["By symmetry, the optical modes are 5Ag + 4B1g + B2g + 5B3g, seen in Raman spectra alone; 6B1u + 6B2u + 4B3u, seen in infrared spectra alone; and 2Au, seen in neither.", "Only a few kinds of bond are examined in naming a mode's motion, so it may also stretch others.", "The magnetic order has less symmetry than the atoms, and the modes are averaged over its domains, so any splitting that it causes is left out.", "The lines are at their harmonic, transverse frequencies. Stability away from Γ wasn't calculated. Intensities are areas, averaged over directions and for a mole of the formula as it's written. A relative one has the largest as 100, and is null where symmetry forbids the line. Brackets give the direction of the field that is absorbed. Only the main shares of the kinetic energy are given.", "The values leave out spin–orbit coupling.", "The remaining notes are on the crystal's structure and ground state.", "The magnetic orders were compared without spin–orbit coupling, which is strong on Ru, and can change which is lowest.", "r²SCAN can choose the wrong magnetic order, or give one to a crystal that really has none."], "caution": "Some of these results are doubtful; see the notes after them.", "values": {"infrared_active_lines": 16, "strongest_line_cm-1": 219, "its_intensity_km_per_mol": 4445, "total_intensity_km_per_mol": 16726, "highest_polar_longitudinal_frequency_cm-1": 840, "lines": [{"frequency_cm-1": 46, "symmetry": "B1u (∥ c)", "relative_intensity": 2, "raman_active": false, "kinetic_energy": "O 45%, Bi 30%, Ru 25%"}, {"frequency_cm-1": 63, "symmetry": "B1g", "relative_intensity": null, "raman_active": true, "kinetic_energy": "Bi 99%"}, {"frequency_cm-1": 76, "symmetry": "B3u (∥ a)", "relative_intensity": 2, "raman_active": false, "kinetic_energy": "Bi 43%, Ru 42%, O 15%"}, {"frequency_cm-1": 107, "symmetry": "B1u (∥ c)", "relative_intensity": 15, "raman_active": false, "kinetic_energy": "O 85%"}, {"frequency_cm-1": 112, "symmetry": "B1g", "relative_intensity": null, "raman_active": true, "kinetic_energy": "Ru 98%"}, {"frequency_cm-1": 112, "symmetry": "Ag", "relative_intensity": null, "raman_active": true, "kinetic_energy": "Bi 97%"}, {"frequency_cm-1": 122, "symmetry": "B3g", "relative_intensity": null, "raman_active": true, "kinetic_energy": "Bi 97%"}, {"frequency_cm-1": 146, "symmetry": "B2u (∥ b)", "relative_intensity": 5, "raman_active": false, "kinetic_energy": "Bi 39%, O 37%, Ru 24%"}, {"frequency_cm-1": 192, "symmetry": "B3g", "relative_intensity": null, "raman_active": true, "kinetic_energy": "O 59%, Ru 41%"}, {"frequency_cm-1": 219, "symmetry": "B3u (∥ a)", "relative_intensity": 100, "raman_active": false, "kinetic_energy": "O 72%, Ru 28%", "motion": "stretches Ru–O"}, {"frequency_cm-1": 239, "symmetry": "Ag", "relative_intensity": null, "raman_active": true, "kinetic_energy": "O 58%, Ru 40%"}, {"frequency_cm-1": 261, "symmetry": "Au", "relative_intensity": null, "raman_active": false, "kinetic_energy": "O 100%"}, {"frequency_cm-1": 277, "symmetry": "B1u (∥ c)", "relative_intensity": 4, "raman_active": false, "kinetic_energy": "O 85%"}, {"frequency_cm-1": 286, "symmetry": "B2u (∥ b)", "relative_intensity": 4, "raman_active": false, "kinetic_energy": "O 81%, Ru 17%"}, {"frequency_cm-1": 289, "symmetry": "B3u (∥ a)", "relative_intensity": 33, "raman_active": false, "kinetic_energy": "O 95%"}, {"frequency_cm-1": 293, "symmetry": "B3g", "relative_intensity": null, "raman_active": true, "kinetic_energy": "O 100%"}, {"frequency_cm-1": 318, "symmetry": "B1g", "relative_intensity": null, "raman_active": true, "kinetic_energy": "O 99%", "motion": "stretches Ru–O"}, {"frequency_cm-1": 346, "symmetry": "Ag", "relative_intensity": null, "raman_active": true, "kinetic_energy": "O 54%, Ru 45%"}, {"frequency_cm-1": 353, "symmetry": "B2u (∥ b)", "relative_intensity": 19, "raman_active": false, "kinetic_energy": "O 72%, Ru 28%"}, {"frequency_cm-1": 367, "symmetry": "Au", "relative_intensity": null, "raman_active": false, "kinetic_energy": "O 100%"}, {"frequency_cm-1": 379, "symmetry": "B1u (∥ c)", "relative_intensity": 21, "raman_active": false, "kinetic_energy": "O 78%, Ru 22%"}, {"frequency_cm-1": 382, "symmetry": "B3g", "relative_intensity": null, "raman_active": true, "kinetic_energy": "Ru 53%, O 44%"}, {"frequency_cm-1": 429, "symmetry": "B1u (∥ c)", "relative_intensity": 32, "raman_active": false, "kinetic_energy": "O 94%", "motion": "stretches Ru–O"}, {"frequency_cm-1": 456, "symmetry": "B2u (∥ b)", "relative_intensity": 26, "raman_active": false, "kinetic_energy": "O 97%"}, {"frequency_cm-1": 456, "symmetry": "B2g", "relative_intensity": null, "raman_active": true, "kinetic_energy": "O 100%"}, {"frequency_cm-1": 481, "symmetry": "Ag", "relative_intensity": null, "raman_active": true, "kinetic_energy": "O 96%"}, {"frequency_cm-1": 481, "symmetry": "B1g", "relative_intensity": null, "raman_active": true, "kinetic_energy": "O 100%", "motion": "stretches Ru–O"}, {"frequency_cm-1": 505, "symmetry": "B3u (∥ a)", "relative_intensity": 45, "raman_active": false, "kinetic_energy": "O 100%", "motion": "stretches Ru–O"}, {"frequency_cm-1": 540, "symmetry": "B3g", "relative_intensity": null, "raman_active": true, "kinetic_energy": "O 96%", "motion": "stretches Ru–O"}, {"frequency_cm-1": 572, "symmetry": "B2u (∥ b)", "relative_intensity": 3, "raman_active": false, "kinetic_energy": "O 98%"}, {"frequency_cm-1": 628, "symmetry": "Ag", "relative_intensity": null, "raman_active": true, "kinetic_energy": "O 91%", "motion": "stretches Ru–O"}, {"frequency_cm-1": 750, "symmetry": "B1u (∥ c)", "relative_intensity": 63, "raman_active": false, "kinetic_energy": "O 97%", "motion": "stretches Ru–O"}, {"frequency_cm-1": 814, "symmetry": "B2u (∥ b)", "relative_intensity": 3, "raman_active": false, "kinetic_energy": "O 98%", "motion": "stretches Ru–O"}]}, "structure": {"cell": {"a": 3.853, "b": 14.692, "c": 5.498}, "sites": [["Bi", "4c", 0, 0.3149, 0.25], ["Ru", "4c", 0, 0.0854, 0.25], ["O", "4a", 0, 0, 0], ["O", "4c", 0, 0.5949, 0.25], ["O", "8f", 0, 0.188, 0.0145]], "relaxed_in": "r²SCAN", "starting_structure": "a calculated one from the Open Quantum Materials Database"}, "ground_state": {"method": "r²SCAN", "program": "dft", "energy_above_hull_meV_per_atom": 16, "magnetic_order": "antiferromagnetic"}, "notes_on_the_results": {"notes": ["HSE06 gave no electronic permittivity. The response to a field didn't converge with the k-points of our usual mesh, and no finer one was run. So PBEsol stood in for HSE06, with a U of 3.5 eV on Ru. In our tests PBEsol+U's value was 8 to 34% above HSE06's in seven magnets, and 81% in one with a narrow gap, so it doesn't compare well with another crystal's in HSE06.", "The Born charges, as means over directions and each element's atoms, are 5.06 for Bi, 9.10 for Ru and −3.54 for O. A line's dipole needn't follow from the mean Born charges, since their principal values run from 6.25 to 11.62 for Ru and from −9.42 to −0.52 for O.", "The remaining notes are on the crystal's structure and ground state.", "The crystal lies 16 meV per atom above another structure of this formula, one from Alexandria in space group P2_1/c.", "Without a U, the gap in r²SCAN of a compound with moments on an open d shell can be several times too narrow."]}, "run_times": {"this_property": ["r²SCAN finite-difference Γ-point phonons with their ground state, 2 runs (24 atoms, spin-polarised): 26 min (72 k-points) and 72 min (280 k-points) on 16 vCPUs (AMD EPYC).", "r²SCAN single point with Berry-phase polarisation, 22 runs (24 atoms, 175 k-points, spin-polarised): 2.0 to 6.5 min each on 16 vCPUs (AMD EPYC), summing to 1.7 h.", "HSE06 single point (24 atoms, 24 k-points, spin-polarised): 45 s on 16 vCPUs (AMD EPYC).", "HSE06 DFPT permittivity and Born charges with their ground state (24 atoms, 24 k-points, spin-polarised): 47 min on 32 vCPUs (AMD EPYC).", "PBEsol+U single point (24 atoms, 32 k-points, spin-polarised): 17 s on 4 vCPUs (AMD EPYC).", "PBEsol+U single point (24 atoms, 120 k-points, spin-polarised): 14 s on 16 vCPUs (AMD EPYC).", "PBEsol+U single point with band energies, 3 runs (24 atoms, 120 k-points, spin-polarised): from 24 s (bands at 37 k-points) to 44 s (bands at 146 k-points) on 16 vCPUs (AMD EPYC), summing to 93 s.", "PBEsol+U DFPT permittivity and Born charges with their ground state (24 atoms, 72 k-points, 288-point k-mesh for the field's response in a reduced basis, spin-polarised): 16 min on 32 vCPUs (AMD EPYC).", "Together these used 87 vCPU-hours."]}}